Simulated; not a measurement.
{"material": "amorphous SiO₂ on monolayer MoSe₂", "family": "amorphous insulators on monolayer channels", "design": {"channel": "MoSe2", "host": "Si", "guest": null, "share": 0.1, "nitrogen": 0}, "what": "one periodic stack of amorphous SiO₂ and monolayer MoSe₂, with two interfaces", "formula": "Mo12H8O96Se24Si46", "method": "A stack is periodic, with one perfect trigonal prismatic sheet of 12 formula units between the two faces of a film of the insulator. The film was melted and quenched alone by the learned potential PET-MAD, with every mass set to 25 u, and four hydrogens on each face, which extra anions balance (two H₂O in an oxide). Restraints kept it within 21 Å, the anions apart, and each hydrogen on an anion near its face. That potential, with D3's dispersion, laid the sheet on the film and set the stack's height. Then r²SCAN+rVV10 relaxed its atoms for up to about eight steps at Γ, and r²SCAN at one other k-point lined up the sheet and the film's middle by the potentials at their atoms. The insulator's edges are medians over 6 cells of the glass alone, which PET-MAD quenched and r²SCAN relaxed. They are from PBE0 with 1/ε∞ of exact exchange, in one snapshot of PET-MAD's zero-point and 300 K vibrations. The sheet is cut from the 2H crystal, as r²SCAN+rVV10 relaxes that. Its edges are the free sheet's in HSE06, each moved as spin–orbit coupling moves r²SCAN's. The code is our DFT code, but for the crystal, the spin–orbit shifts and the glass's ε∞, which are VASP's.", "check_against_measurements": {"summary": "This method failed its check, against 20 barriers for holes by photoemission on MoS₂ and WS₂ of one or more layers. A change of insulator was 1.31 eV off (root mean square), where 0.5 was allowed and predicting no change gives 1.28. The values were 1.0 eV off, and the worst, one each of TiO₂ and ZnO, 2.5 eV. Three changes of channel on silica were 0.95 eV off, against 0.57. Six conduction edges by internal photoemission were from 0.4 eV too low to 1.4 eV too high. These figures are from before hydrogen was tethered to the anions in the melt. The channel's gap, which the barrier for electrons subtracts, is unchecked, as are the density, the permittivity and the bonds.", "properties": {}}, "caveats": ["The barriers rest on the dipoles of the film's faces, which the potential and the assumed amount of hydrogen set, and the standard errors leave that out. The potential feels no long-range field, and nothing keeps a film unpolarised. So a stack's barriers are for the film's middle, between faces whose own can differ by 2 eV. An insulator that is grown on a sheet may meet it quite differently, and its screening of the sheet's gap isn't included.", "A stack has a gap if r²SCAN gives it over 0.3 eV at its one k-point. The others are averaged in, and the mean is unsound if they are the majority.", "By our own rule, a cell is partly crystallised if its cations' strongest Bragg peak is over half a perfect crystal's. Glassy ones have 0.15 to 0.4 of it, and some lie between.", "The hybrid's gaps of these glasses can miss those of real films by about 2 eV either way. Silica's is 9.9 eV against a measured 8.9 (Afanas'ev and Stesmans, 2000).", "The quick quench leaves defects in some films, such as molecules of water, or silicon with under four anions."], "this_stack": {"electron_barrier_ev": 3.012, "hole_barrier_ev": 5.019, "r2scan_gap_at_one_k_point_ev": 2.001}, "mean_of_all_stacks": {"electron_barrier_ev": 2.785, "hole_barrier_ev": 5.245, "percent_with_a_gap": 93.75}, "partly_crystallised": false, "strongest_bragg_peak_of_the_cations": 0.196, "closest_pair_across_without_hydrogen": {"atoms": "Se–O", "angstrom": 3.07}, "hydrogens_on_no_anion": 0, "oxygens_with_two_or_more_hydrogens": 1, "silicons_with_under_four_anions": 0, "quench_ps": 13.8, "structure_from_learned_potential": {"lattice_angstrom": [[11.46, 0.0, 0.0], [-5.73, 9.924, 0.0], [0.0, 0.0, 27.759]], "sites_fractional": [["Mo", 0.1472, 0.6357, 0.0497], ["Se", 0.8146, 0.3031, 0.9894], ["Se", 0.8132, 0.3021, 0.1086], ["Mo", 0.3146, 0.9693, 0.0496], ["Se", 0.9809, 0.6361, 0.99], ["Se", 0.98, 0.6346, 0.1093], ["Mo", 0.147, 0.1356, 0.0498], ["Se", 0.8148, 0.8022, 0.9898], ["Se", 0.8134, 0.8016, 0.109], ["Mo", 0.3137, 0.4701, 0.0496], ["Se", 0.9812, 0.1359, 0.99], ["Se", 0.9804, 0.1364, 0.1091], ["Mo", 0.4814, 0.8027, 0.0494], ["Se", 0.1474, 0.4699, 0.99], ["Se", 0.147, 0.4694, 0.1094], ["Mo", 0.48, 0.3014, 0.0489], ["Se", 0.1465, 0.9678, 0.9906], ["Se", 0.1477, 0.9692, 0.1093], ["Mo", 0.647, 0.6353, 0.0491], ["Se", 0.3133, 0.3032, 0.9902], ["Se", 0.3143, 0.3031, 0.1089], ["Mo", 0.8146, 0.9691, 0.0494], ["Se", 0.4808, 0.636, 0.9896], ["Se", 0.4809, 0.6361, 0.109], ["Mo", 0.6477, 0.1359, 0.049], ["Se", 0.3142, 0.8025, 0.99], ["Se", 0.3146, 0.8026, 0.109], ["Mo", 0.8136, 0.4688, 0.0494], ["Se", 0.4804, 0.135, 0.9893], ["Se", 0.4817, 0.1364, 0.1088], ["Mo", 0.9804, 0.8015, 0.0499], ["Se", 0.6472, 0.4683, 0.9898], ["Se", 0.6447, 0.4673, 0.1077], ["Mo", 0.981, 0.3031, 0.0495], ["Se", 0.6482, 0.9689, 0.9898], ["Se", 0.6479, 0.9699, 0.1087], ["Si", 0.7855, 0.5692, 0.3391], ["O", 0.2306, 0.2862, 0.6329], ["O", 0.0714, 0.4226, 0.4486], ["Si", 0.0572, 0.6808, 0.6694], ["Si", 0.1482, 0.4206, 0.3217], ["O", 0.7665, 0.7746, 0.7899], ["O", 0.6514, 0.4773, 0.6992], ["O", 0.2707, 0.5359, 0.6082], ["O", 0.78, 0.5694, 0.5947], ["Si", 0.7217, 0.3023, 0.7873], ["O", 0.3921, 0.787, 0.2925], ["O", 0.8419, 0.1794, 0.7276], ["O", 0.2543, 0.6958, 0.5459], ["Si", 0.7855, 0.8317, 0.4473], ["O", 0.8812, 0.7636, 0.4432], ["Si", 0.7374, 0.2403, 0.5221], ["Si", 0.7006, 0.4073, 0.5995], ["O", 0.8071, 0.0261, 0.8031], ["O", 0.514, 0.2576, 0.331], ["Si", 0.772, 0.4328, 0.2395], ["Si", 0.5656, 0.6258, 0.5083], ["Si", 0.9924, 0.074, 0.508], ["O", 0.5195, 0.7719, 0.64], ["O", 0.7282, 0.2281, 0.3108], ["Si", 0.9143, 0.1803, 0.596], ["O", 0.9368, 0.8367, 0.5814], ["O", 0.6012, 0.1114, 0.5021], ["O", 0.044, 0.7357, 0.5243], ["O", 0.8852, 0.399, 0.2203], ["O", 0.7373, 0.748, 0.6396], ["O", 0.1113, 0.6034, 0.704], ["Si", 0.1694, 0.3654, 0.4724], ["Si", 0.2882, 0.5736, 0.5506], ["O", 0.2701, 0.2982, 0.4834], ["O", 0.3405, 0.9114, 0.3624], ["O", 0.1791, 0.3049, 0.3404], ["Si", 0.7856, 0.4655, 0.6936], ["O", 0.388, 0.9182, 0.6522], ["O", 0.1385, 0.1546, 0.7142], ["O", 0.5719, 0.202, 0.4164], ["O", 0.7596, 0.7523, 0.2327], ["Si", 0.2926, 0.5907, 0.3996], ["O", 0.9412, 0.6948, 0.8567], ["Si", 0.4804, 0.8613, 0.6729], ["O", 0.3826, 0.7446, 0.7164], ["O", 0.7759, 0.3803, 0.6454], ["O", 0.5303, 0.4737, 0.497], ["O", 0.7668, 0.5349, 0.2007], ["Si", 0.9713, 0.7043, 0.419], ["O", 0.0112, 0.9913, 0.7843], ["O", 0.0893, 0.0048, 0.5128], ["Si", 0.3291, 0.1872, 0.8447], ["O", 0.6315, 0.7207, 0.4617], ["O", 0.5229, 0.6611, 0.2722], ["O", 0.0429, 0.2377, 0.7864], ["O", 0.2293, 0.1199, 0.8898], ["Si", 0.6817, 0.7374, 0.2841], ["O", 0.2214, 0.4564, 0.6948], ["Si", 0.6102, 0.6731, 0.7751], ["O", 0.8769, 0.3515, 0.3853], ["O", 0.3758, 0.9695, 0.4546], ["O", 0.0258, 0.3188, 0.6236], ["O", 0.7676, 0.8892, 0.3965], ["Si", 0.882, 0.1823, 0.7842], ["O", 0.4544, 0.3322, 0.8598], ["O", 0.3512, 0.0169, 0.7321], ["Si", 0.2857, 0.8528, 0.4161], ["O", 0.4929, 0.5306, 0.6455], ["O", 0.9273, 0.6772, 0.3625], ["O", 0.299, 0.4857, 0.4363], ["O", 0.5882, 0.685, 0.7187], ["O", 0.2577, 0.5178, 0.2811], ["Si", 0.5192, 0.4126, 0.6652], ["O", 0.8153, 0.2018, 0.5613], ["O", 0.4393, 0.2108, 0.4912], ["O", 0.8128, 0.5025, 0.2924], ["O", 0.8307, 0.2699, 0.8131], ["O", 0.4176, 0.8929, 0.7954], ["Si", 0.2304, 0.5837, 0.7214], ["O", 0.1404, 0.8371, 0.6839], ["Si", 0.2887, 0.9654, 0.6783], ["O", 0.036, 0.204, 0.4753], ["O", 0.8215, 0.0777, 0.6389], ["O", 0.5637, 0.5241, 0.7938], ["O", 0.4879, 0.0446, 0.2865], ["O", 0.698, 0.3389, 0.5503], ["Si", 0.1501, 0.7383, 0.565], ["Si", 0.787, 0.7129, 0.5894], ["Si", 0.4185, 0.3331, 0.4713], ["O", 0.7988, 0.394, 0.7412], ["Si", 0.5952, 0.4545, 0.8399], ["Si", 0.7332, 0.9605, 0.3536], ["O", 0.374, 0.0808, 0.8264], ["O", 0.8508, 0.9519, 0.4869], ["O", 0.5888, 0.1591, 0.7736], ["Si", 0.2561, 0.2035, 0.6744], ["Si", 0.4948, 0.121, 0.4658], ["O", 0.9057, 0.6199, 0.6881], ["O", 0.077, 0.6527, 0.6142], ["Si", 0.8614, 0.2597, 0.3399], ["O", 0.7396, 0.8889, 0.3036], ["O", 0.2544, 0.2113, 0.7996], ["O", 0.4477, 0.341, 0.4127], ["O", 0.9919, 0.3412, 0.3037], ["O", 0.6835, 0.6963, 0.5483], ["O", 0.7069, 0.6458, 0.3216], ["Si", 0.3947, 0.6487, 0.3011], ["O", 0.2727, 0.082, 0.6528], ["O", 0.8248, 0.3201, 0.4769], ["Si", 0.5883, 0.6856, 0.6603], ["O", 0.6958, 0.4586, 0.3796], ["Si", 0.5576, 0.3152, 0.3853], ["O", 0.6863, 0.3897, 0.8232], ["Si", 0.4524, 0.9231, 0.3244], ["O", 0.9788, 0.1095, 0.5644], ["Si", 0.5845, 0.2053, 0.2926], ["Si", 0.8516, 0.9303, 0.7738], ["O", 0.439, 0.6323, 0.531], ["Si", 0.7782, 0.0468, 0.6937], ["O", 0.3989, 0.3076, 0.6992], ["O", 0.6221, 0.2953, 0.2437], ["Si", 0.4014, 0.7526, 0.7791], ["Si", 0.1152, 0.1507, 0.7716], ["O", 0.1607, 0.5252, 0.3638], ["O", 0.6129, 0.9757, 0.6993], ["O", 0.1826, 0.4355, 0.5262], ["O", 0.3028, 0.7223, 0.4255], ["Si", 0.184, 0.3982, 0.6375], ["O", 0.1303, 0.8154, 0.421], ["O", 0.945, 0.5634, 0.4414], ["O", 0.8482, 0.1171, 0.3537], ["O", 0.8248, 0.9459, 0.7172], ["O", 0.5454, 0.3467, 0.6181], ["O", 0.5199, 0.7328, 0.7994], ["O", 0.2583, 0.6074, 0.7797], ["Si", 0.0662, 0.8815, 0.5462], ["O", 0.585, 0.9471, 0.3548], ["Si", 0.4345, 0.0406, 0.7813], ["O", 0.4138, 0.6346, 0.3589], ["O", 0.1983, 0.8981, 0.5776], ["O", 0.671, 0.5649, 0.8812], ["Si", 0.9335, 0.4167, 0.438], ["H", 0.9295, 0.3745, 0.2448], ["H", 0.8383, 0.8389, 0.2276], ["H", 0.2606, 0.329, 0.3579], ["H", 0.762, 0.6133, 0.2118], ["H", 0.9581, 0.7618, 0.8326], ["H", 0.769, 0.6183, 0.8771], ["H", 0.9558, 0.6284, 0.8408], ["H", 0.2408, 0.1792, 0.9165]]}, "structure_after_r2scan": {"lattice_angstrom": [[11.46, 0.0, 0.0], [-5.73, 9.924, 0.0], [0.0, 0.0, 27.759]], "sites_fractional": [["Mo", 0.0839, 0.5767, 0.0461], ["Se", 0.7506, 0.2435, 0.9868], ["Se", 0.75, 0.2435, 0.1066], ["Mo", 0.2504, 0.9103, 0.0463], ["Se", 0.9166, 0.5763, 0.9864], ["Se", 0.9183, 0.5771, 0.1059], ["Mo", 0.0826, 0.0757, 0.0468], ["Se", 0.75, 0.7434, 0.9868], ["Se", 0.7503, 0.7428, 0.1061], ["Mo", 0.2502, 0.4116, 0.0469], ["Se", 0.9169, 0.0768, 0.9868], ["Se", 0.9165, 0.0764, 0.1067], ["Mo", 0.4174, 0.7436, 0.0464], ["Se", 0.0834, 0.4098, 0.9866], ["Se", 0.0835, 0.4111, 0.1067], ["Mo", 0.4173, 0.2428, 0.0467], ["Se", 0.0833, 0.9099, 0.9865], ["Se", 0.0835, 0.9093, 0.1064], ["Mo", 0.5831, 0.5758, 0.0465], ["Se", 0.25, 0.2445, 0.9882], ["Se", 0.2502, 0.2436, 0.1065], ["Mo", 0.7503, 0.9101, 0.0466], ["Se", 0.4172, 0.5768, 0.9866], ["Se", 0.4174, 0.5774, 0.1066], ["Mo", 0.5837, 0.0767, 0.0465], ["Se", 0.2507, 0.7438, 0.9863], ["Se", 0.2504, 0.7434, 0.1061], ["Mo", 0.7501, 0.4101, 0.0466], ["Se", 0.4174, 0.0768, 0.9865], ["Se", 0.417, 0.0762, 0.1065], ["Mo", 0.9172, 0.7432, 0.0463], ["Se", 0.583, 0.4089, 0.9868], ["Se", 0.5827, 0.4088, 0.1064], ["Mo", 0.9172, 0.2436, 0.0468], ["Se", 0.5842, 0.9104, 0.9866], ["Se", 0.5836, 0.9101, 0.1064], ["Si", 0.8012, 0.583, 0.3376], ["O", 0.2491, 0.302, 0.6321], ["O", 0.089, 0.4419, 0.4529], ["Si", 0.0747, 0.6972, 0.67], ["Si", 0.1615, 0.4347, 0.3236], ["O", 0.782, 0.7902, 0.7916], ["O", 0.6681, 0.4933, 0.7005], ["O", 0.2872, 0.5528, 0.6096], ["O", 0.7989, 0.5844, 0.5953], ["Si", 0.7389, 0.3172, 0.7888], ["O", 0.4068, 0.7987, 0.2936], ["O", 0.8588, 0.1948, 0.7281], ["O", 0.2655, 0.7056, 0.5456], ["Si", 0.8012, 0.8452, 0.447], ["O", 0.8964, 0.7771, 0.4422], ["Si", 0.7527, 0.254, 0.5232], ["Si", 0.7184, 0.4226, 0.6012], ["O", 0.825, 0.0424, 0.8039], ["O", 0.5237, 0.2673, 0.3318], ["Si", 0.7744, 0.4436, 0.2372], ["Si", 0.5817, 0.6412, 0.5096], ["Si", 0.0081, 0.0878, 0.508], ["O", 0.5402, 0.7878, 0.6405], ["O", 0.7423, 0.2475, 0.3136], ["Si", 0.9304, 0.1931, 0.5964], ["O", 0.9535, 0.8518, 0.5817], ["O", 0.6168, 0.1256, 0.5027], ["O", 0.0561, 0.7479, 0.5244], ["O", 0.89, 0.4148, 0.2166], ["O", 0.7563, 0.761, 0.6413], ["O", 0.1305, 0.6187, 0.703], ["Si", 0.1865, 0.38, 0.4735], ["Si", 0.3049, 0.5876, 0.5516], ["O", 0.2852, 0.3094, 0.4819], ["O", 0.3555, 0.9255, 0.3629], ["O", 0.1888, 0.3174, 0.3434], ["Si", 0.8032, 0.4827, 0.6955], ["O", 0.4034, 0.9292, 0.6513], ["O", 0.1526, 0.1675, 0.7126], ["O", 0.5886, 0.216, 0.4168], ["O", 0.7781, 0.7635, 0.2344], ["Si", 0.3089, 0.6062, 0.4008], ["O", 0.9403, 0.7133, 0.8576], ["Si", 0.498, 0.8757, 0.6729], ["O", 0.4003, 0.7585, 0.7163], ["O", 0.7932, 0.3967, 0.6474], ["O", 0.5434, 0.4879, 0.499], ["O", 0.7482, 0.5324, 0.1984], ["Si", 0.9867, 0.7177, 0.418], ["O", 0.0277, 0.0062, 0.7839], ["O", 0.1053, 0.019, 0.5126], ["Si", 0.3414, 0.1975, 0.8434], ["O", 0.6485, 0.7346, 0.4629], ["O", 0.538, 0.6723, 0.2733], ["O", 0.061, 0.2527, 0.7858], ["O", 0.2306, 0.1179, 0.8842], ["Si", 0.6976, 0.7505, 0.2846], ["O", 0.2365, 0.4683, 0.6954], ["Si", 0.6268, 0.6869, 0.7768], ["O", 0.8959, 0.3624, 0.3877], ["O", 0.3901, 0.985, 0.4552], ["O", 0.0422, 0.3322, 0.6237], ["O", 0.7828, 0.9036, 0.3968], ["Si", 0.9001, 0.1983, 0.7847], ["O", 0.4623, 0.3425, 0.8605], ["O", 0.3746, 0.0349, 0.7307], ["Si", 0.3012, 0.8677, 0.4166], ["O", 0.5095, 0.546, 0.6468], ["O", 0.9443, 0.6882, 0.3614], ["O", 0.3154, 0.5022, 0.438], ["O", 0.6054, 0.6996, 0.7201], ["O", 0.2728, 0.5296, 0.2833], ["Si", 0.5359, 0.4282, 0.6665], ["O", 0.8297, 0.2131, 0.5621], ["O", 0.4579, 0.2274, 0.4916], ["O", 0.8234, 0.5195, 0.2892], ["O", 0.8505, 0.2871, 0.8137], ["O", 0.4351, 0.9074, 0.7946], ["Si", 0.2472, 0.5972, 0.7215], ["O", 0.1594, 0.8537, 0.6844], ["Si", 0.308, 0.9812, 0.6778], ["O", 0.0512, 0.2188, 0.4759], ["O", 0.8389, 0.0915, 0.6397], ["O", 0.5801, 0.5379, 0.7955], ["O", 0.5048, 0.0562, 0.2874], ["O", 0.7133, 0.3506, 0.5527], ["Si", 0.1633, 0.7508, 0.5647], ["Si", 0.8041, 0.7272, 0.5904], ["Si", 0.4358, 0.3487, 0.4714], ["O", 0.8162, 0.412, 0.7432], ["Si", 0.6057, 0.4637, 0.8418], ["Si", 0.7474, 0.9736, 0.3536], ["O", 0.3937, 0.097, 0.8249], ["O", 0.8669, 0.9648, 0.4871], ["O", 0.6105, 0.1722, 0.7734], ["Si", 0.2726, 0.2178, 0.6737], ["Si", 0.511, 0.1357, 0.4661], ["O", 0.9238, 0.6367, 0.6893], ["O", 0.0921, 0.6688, 0.6145], ["Si", 0.8763, 0.2742, 0.3409], ["O", 0.7519, 0.9021, 0.3036], ["O", 0.2731, 0.2241, 0.7966], ["O", 0.4692, 0.36, 0.4133], ["O", 0.0062, 0.3575, 0.3048], ["O", 0.6984, 0.7098, 0.5501], ["O", 0.722, 0.6616, 0.3236], ["Si", 0.4107, 0.6609, 0.3023], ["O", 0.2918, 0.0977, 0.6521], ["O", 0.8411, 0.338, 0.479], ["Si", 0.6071, 0.7007, 0.6617], ["O", 0.7146, 0.4693, 0.3779], ["Si", 0.5747, 0.329, 0.3852], ["O", 0.6938, 0.3958, 0.8248], ["Si", 0.4675, 0.9351, 0.3253], ["O", 0.9948, 0.1226, 0.5647], ["Si", 0.5974, 0.2171, 0.2937], ["Si", 0.8675, 0.9447, 0.7749], ["O", 0.4566, 0.6509, 0.5323], ["Si", 0.7943, 0.0617, 0.6945], ["O", 0.414, 0.3217, 0.6995], ["O", 0.6303, 0.3023, 0.2444], ["Si", 0.418, 0.7663, 0.7793], ["Si", 0.1317, 0.1648, 0.7703], ["O", 0.1755, 0.5399, 0.3658], ["O", 0.6287, 0.9913, 0.6996], ["O", 0.2038, 0.4454, 0.5286], ["O", 0.3204, 0.7387, 0.4266], ["Si", 0.2007, 0.4126, 0.6377], ["O", 0.1454, 0.8292, 0.4213], ["O", 0.9593, 0.5778, 0.4416], ["O", 0.862, 0.1302, 0.353], ["O", 0.8382, 0.9593, 0.7183], ["O", 0.5633, 0.3633, 0.6194], ["O", 0.5353, 0.7462, 0.8004], ["O", 0.2751, 0.6215, 0.7795], ["Si", 0.0815, 0.8953, 0.5458], ["O", 0.5989, 0.959, 0.3565], ["Si", 0.4551, 0.0564, 0.7806], ["O", 0.4294, 0.648, 0.3603], ["O", 0.2145, 0.9118, 0.5765], ["O", 0.6799, 0.5711, 0.8839], ["Si", 0.9507, 0.4324, 0.4397], ["H", 0.9402, 0.396, 0.2403], ["H", 0.8394, 0.8528, 0.223], ["H", 0.274, 0.3401, 0.3578], ["H", 0.7664, 0.6219, 0.2077], ["H", 0.9979, 0.8083, 0.8519], ["H", 0.7754, 0.6357, 0.8777], ["H", 0.9964, 0.6836, 0.8728], ["H", 0.2309, 0.1637, 0.9136]]}, "definitions": "The barrier for holes is the channel's valence edge less the insulator's, and that for electrons is the insulator's conduction edge less the channel's. By our own rule, the glass's valence edge passes over one filled level for every 20 anions, which in oxides usually puts it 0.2 to 0.7 eV under the highest, and with nitrogen can put it further. Its conduction edge passes over up to as many empty levels that are spread over fewer than ten atoms.", "run_times": ["r²SCAN and HSE06 on the channel in our DFT code, 2 runs (3 to 12 atoms): 10 to 58 s each on 16 vCPUs (AMD EPYC).", "melt, quench and vibrations of the glass with PET-MAD, 6 runs (117 atoms): 2,438 to 2,602 s each on 4 vCPUs (AMD EPYC).", "r²SCAN relaxation of the glass in our DFT code, 6 runs (117 atoms): 114 to 294 s each on 16 vCPUs (AMD EPYC, Intel Xeon).", "levels of the glass in our DFT code, once with HSE06 and twice with dielectric-dependent PBE0, 6 runs (117 atoms): 205 to 374 s each on 16 vCPUs (AMD EPYC, Intel Xeon).", "melt and quench of the film with PET-MAD, 16 runs (150 atoms): 1,723 to 2,804 s each on 4 vCPUs (AMD EPYC).", "relaxation of the sheet on the film with PET-MAD and D3, 16 runs (186 atoms): 234 to 992 s each on 4 vCPUs (AMD EPYC, Intel Xeon).", "r²SCAN+rVV10 relaxation of the stack in our DFT code, 16 runs (186 atoms): 71 to 304 s each on 16 vCPUs (AMD EPYC, Intel Xeon)."]}